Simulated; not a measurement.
{"formula": "KCoRhF6", "space_group": "P312", "property": "electric field gradients and quadrupole couplings", "method": {"name": "r²SCAN+U (U = 2.3 eV on Co)", "program": "dft", "known_error": "In our tests on 74 crystals, none a known magnet or with a U, 83 quadrupole couplings lay typically 10% from the measured ones, but small ones can be far off, and in four salts with nearly degenerate d orbitals Fe's Mössbauer splittings were mostly 1.6 to 3 times too large."}, "notes": ["The gradients are for atoms at rest. Vzz is the tensor's principal value of largest size. A coupling is the size of eQVzz/h, for the isotope's tabulated quadrupole moment Q (Stone, IAEA, INDC(NDS)-0833, 2021).", "The gradients are those of the magnetic state, whose order, uneven filling of the orbitals or slight distortion can give a site a gradient or an asymmetry that the structure's symmetry forbids. Where it makes a site's atoms differ, the largest is given. An NQR line leaves out the hyperfine field of that order, which would split it.", "The remaining notes are on the crystal's structure and ground state.", "In our tests on five chlorides and bromides, the gap in r²SCAN with a U was up to 1.5 eV too narrow. We have tested no fluoride, whose gap may be several eV too narrow.", "r²SCAN+U can choose the wrong magnetic order, or give one to a crystal that really has none."], "caution": "The crystal's structure or ground state is in some doubt; see the notes after the results.", "structure": {"cell": {"a": 5.34, "c": 5.746}, "sites": [["K", "1a", 0, 0, 0], ["Co", "1d", "1/3", "2/3", 0.5], ["Rh", "1f", "2/3", "1/3", 0.5], ["F", "6l", 0.3637, 0.0094, 0.686]], "relaxed_in": "r²SCAN+U (U = 2.3 eV on Co)", "starting_structure": "a calculated one from the Alexandria database"}, "values": {"sites": {"K": {"Vzz_1e21_V_per_m2": -2.31, "asymmetry": 0.0, "isotope": "39K", "quadrupole_coupling_size_MHz": 3.36, "highest_NQR_line_MHz": 1.68}, "Co": {"Vzz_1e21_V_per_m2": 9.68, "asymmetry": 0.0, "Vzz_axis": "along c", "isotope": "59Co", "quadrupole_coupling_size_MHz": 98.3, "highest_NQR_line_MHz": 21.1}, "Rh": {"Vzz_1e21_V_per_m2": -2.07, "asymmetry": 0.0}, "F": {"Vzz_1e21_V_per_m2": 12.7, "asymmetry": 0.65}}}, "ground_state": {"method": "r²SCAN+U", "program": "dft", "energy_above_hull_meV_per_atom": 6, "magnetic_order": "ferromagnetic", "kind_of_order_is_decided_in_this_method": false}, "notes_on_the_results": {"notes": ["By Löwdin's projections, Co's d orbitals hold 7.18 electrons, and dxy + dx²−y² − (dxz + dyz)/2 − dz² is +0.29, with z along the axis of Vzz. These counts move charge from anions to cations, so they compare only between sites with like neighbours, and to about 0.03 electron. A positive imbalance makes Vzz more positive, but uneven p orbitals, which aren't counted, often outweigh it.", "The remaining notes are on the crystal's structure and ground state.", "The magnetic order is undecided, since the lowest states are too close to rank with confidence.", "The electrons with a U may settle in several states, and this is the lowest that a search found in this cell."]}, "run_times": {"this_property": ["r²SCAN+U single point with electric field gradients (9 atoms, 392 k-points, spin-polarised): 61 s on 4 vCPUs (Intel Xeon).", "r²SCAN+U single point (9 atoms, 392 k-points, spin-polarised): 98 s on 4 vCPUs (Intel Xeon).", "Together these used 11 vCPU-minutes."]}}